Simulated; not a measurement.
{"formula": "EuGeF6", "space_group": "Fm-3m", "property": "effective masses", "method": {"name": "r²SCAN without spin–orbit coupling or phonons, as the bare bands' conductivity masses, averaged over each edge's carriers at 300 K", "program": "The DFT code and BoltzTraP2 26.3.1", "known_error": "We have no test on magnets or on bands as narrow as its holes', whose masses depend strongly on the functional, and whose real carriers often hop as small polarons."}, "notes": ["The distance to the next band is the least at one k-point, among the states within 0.1 eV of the edge.", "A density-of-states mass is that of one band with both spins which would hold as many carriers.", "Spin–orbit coupling on its heavy atoms can change the masses markedly.", "The moments are held in their order, which a real crystal may have lost at 300 K. Another order, even of nearly the same energy, can halve or double a heavy mass.", "Values are capped at 50 mₑ. A heavier mass is only rough, and the interpolation's noise can make it far too light.", "r²SCAN puts europium's filled 4f states too high, so the holes here may be theirs where a real crystal's aren't.", "The remaining notes are on the crystal's structure and ground state.", "r²SCAN can make the volume of a compound of divalent Eu 5% too small.", "Going by its formulas, the lowest mixture of competing phases holds more trivalent Eu than the crystal does. r²SCAN binds that ion too weakly, and so puts the crystal too low against that mixture, by up to about 50 meV per atom.", "r²SCAN puts europium's filled 4f states too high, so the real gap may be much wider than r²SCAN's.", "r²SCAN can choose the wrong magnetic order, or give one to a crystal that really has none."], "caution": "Some of these results are doubtful; see the notes after them.", "values": {"electron_mass_mₑ": 0.55, "electron_density_of_states_mass_mₑ": 0.33, "effective_density_of_conduction_states_at_300_K_per_cm3": 4.8e+18, "conduction_bottom_at": "Γ", "distance_to_the_next_conduction_band_of_its_spin_eV": 2.77, "distance_to_the_conduction_bottom_of_the_other_spin_eV": 0.23, "hole_mass_mₑ": "over 50", "hole_density_of_states_mass_mₑ": "over 50", "valence_top_at": "L", "distance_to_the_next_valence_band_of_its_spin_eV": 0.0, "distance_to_the_valence_top_of_the_other_spin_eV": "over 3"}, "structure": {"cell": {"a": 8.434}, "sites": [["Eu", "4a", 0, 0, 0], ["Ge", "4b", 0.5, 0.5, 0.5], ["F", "24e", 0.2862, 0, 0]], "relaxed_in": "r²SCAN", "starting_structure": "a calculated one, made by putting other elements into a structure from the Materials Project or the Crystallography Open Database and relaxing it with the learned potential PET-OMat"}, "ground_state": {"method": "r²SCAN", "program": "dft", "energy_above_hull_meV_per_atom": 42, "magnetic_order": "ferromagnetic"}, "notes_on_the_results": {"notes": ["The valence band comes within 0.02 eV of its top at Γ too.", "Holes, whose edge lies at L: 160 mₑ in all directions. Their band comes within 0.02 eV of that edge at Γ, where the gap counts as direct. Their density-of-states mass, that of one band with both spins which would hold as many carriers as all their valleys do, is 56 mₑ. Two bands of one spin meet at the edge, to within 5 meV. The other spin's edge lies about 6.83 eV lower.", "The gap of these bands, 0.24 eV, is well under HSE06's, 2.44, so their edges may be other states than the real ones, or have other shapes.", "The remaining notes are on the crystal's structure and ground state.", "Another structure of this formula, one built by analogy with a form of BaGeF₆, in space group R-3m, lies 39 meV per atom below the crystal."]}, "run_times": {"this_property": ["r²SCAN single point with band energies, 4 runs (8 atoms, 8×8×8 k-mesh, spin-polarised): from 16 s (bands at 1 k-point) to 23 s (bands at 24 k-points) on 4 vCPUs (Intel Xeon), summing to 79 s.", "r²SCAN single point with band energies, 2 runs (8 atoms, 8×8×8 k-mesh, bands at 320 k-points, spin-polarised): 8 to 9 s each on 16 vCPUs (AMD EPYC).", "BoltzTraP2, band interpolation and Boltzmann transport (8 atoms, 9 bands, 58 irreducible k-points): 9 s on 4 vCPUs (AMD EPYC).", "Together these used 10 vCPU-minutes."]}}